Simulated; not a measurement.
{"formula": "SrZnF5", "space_group": "C2/c", "property": "dielectric response", "method": {"name": "PBEsol perturbation theory, at 0 K, in its magnetic order and averaged over that order's domains", "program": "dft", "known_error": "In our tests of PBEsol on magnetic insulators, nearly all with a U, the electronic permittivity was typically 17% above the measured one (17 crystals, whose mean errors ran from 5 to 40%), and the static one typically 15% off, mostly too high, and at worst by about 43% (19, many measured at room temperature)."}, "notes": ["The remaining notes are on the crystal's structure and ground state.", "r²SCAN can choose the wrong magnetic order, or give one to a crystal that really has none."], "caution": "Some of these results are doubtful; see the notes after them.", "values": {"static_permittivity": null, "electronic_permittivity": null, "ionic_permittivity": null, "refractive_index": null, "principal_refractive_indices": null, "birefringence": null, "reflectance_below_the_gap": null, "electronic_polarisability_Å3_per_formula_unit": null, "static_permittivity_tensor": null, "electronic_permittivity_tensor": null, "born_charges_e": null, "infrared_active_frequencies_cm-1": null, "permittivity_that_each_adds": null, "other_optical_frequencies_cm-1": null, "highest_polar_longitudinal_frequency_cm-1": null}, "structure": {"cell": {"a": 9.33, "b": 6.565, "c": 8.013, "beta": 115.43}, "sites": [["Sr", "4e", 0, 0.4487, 0.25], ["Zn", "4a", 0, 0, 0], ["F", "4e", 0, 0.069, 0.25], ["F", "8f", 0.008, 0.291, 0.9721], ["F", "8f", 0.2166, 0.013, 0.6098]], "relaxed_in": "r²SCAN", "starting_structure": "a calculated one from the Alexandria database"}, "ground_state": {"method": "r²SCAN", "program": "dft", "energy_above_hull_meV_per_atom": 59, "magnetic_order": "antiferromagnetic"}, "notes_on_the_results": {"notes": ["In r²SCAN the gap is under 0.3 eV, so the crystal was relaxed again in PBEsol. These results are for that crystal, and the structure that is given is the one from which it began. The new cell is 0.4% smaller, and its gap on the k-mesh is 0.06 eV.", "The numbers that follow are only as calculated, and are too unsure to count as results. In PBEsol the gap is only 0.05 eV, under our limit of 0.1 eV, below which the response to a field may not be converged.", "Electronic permittivity ε∞, with the ions held: 10.21 along b, and from 11.91 to 26.28 in the plane of a and c, with a mean of 16.13. Well below the gap and above the vibrations, the mean gives a refractive index of 4.016, and the birefringence is 1.932. The least direct gap is only 0.05 eV in PBEsol, whose gaps are usually too narrow, so the electronic permittivity and the figures that grow with it may be too large. In our tests r²SCAN's ε∞ was 7% above measurement in GaAs, but 29% in Cu₂O, whose band edge has d states.", "Born charges in e, as means over directions: Sr +2.99 (principal values +2.60, +3.14 and +3.24), Zn +2.05 (principal values +1.43, +1.88 and +2.85), F1 −0.97 (principal values −1.81, −0.86 and −0.23), F2 −1.28 (principal values −1.97, −1.42 and −0.43), F3 −0.76 (principal values −1.79, −0.33 and −0.17).", "Static permittivity, with the ions free and the cell held: 14.1 along b, and from 15.2 to 30.7 in the plane of a and c, with a mean of 20.0. Of the 3.89 that the ions add to the mean permittivity, 1.18 comes from the vibration at 253 cm⁻¹ (kinetic energy 72% F and 19% Sr), 0.77 from that at 159 cm⁻¹ (54% Sr and 40% F) and 0.58 from that at 145 cm⁻¹ (66% F and 31% Sr). The polar vibrations' mean frequency, weighted by what each adds and taken over inverse squares, is 193 cm⁻¹.", "Optical vibrations at Γ, without the longitudinal shift, run from 16 to 560 cm⁻¹, and number 39. The lowest optical vibration's kinetic energy is 100% F, and the highest one's 73% F and 27% Zn. With the field that a long polar wave brings, the highest frequency in any direction is 562 cm⁻¹.", "The lowest frequency is too near zero to tell whether the crystal would distort, since for such a vibration a real one under 20 cm⁻¹ can't be told from an imaginary one.", "The remaining notes are on the crystal's structure and ground state.", "In r²SCAN, a gap as narrow as this crystal's is often half the real one, or less."]}, "run_times": {"this_property": ["PBEsol single point, 2 runs (28 atoms, spin-polarised): 10 s (24 k-points) and 1.8 min (216 k-points) on 16 vCPUs (Intel Xeon).", "PBEsol relaxation (28 atoms, 105 k-points, spin-polarised, 5 steps): 37 s on 16 vCPUs (Intel Xeon).", "PBEsol single point with band energies, 2 runs (28 atoms, 216 k-points, spin-polarised): 1.7 min (bands at 31 k-points) and 2.5 min (bands at 306 k-points) on 16 vCPUs (Intel Xeon).", "PBEsol DFPT Γ-point phonons, permittivity and Born charges with their ground state (28 atoms, 105 k-points, 192-point k-mesh for the field's response in a reduced basis, spin-polarised): 2.5 h on 32 vCPUs (Intel Xeon).", "Together these used 83 vCPU-hours."]}}